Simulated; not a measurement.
{"formula": "Sr5C4S", "space_group": "Cm", "property": "band gap", "method": {"name": "HSE06, without phonons or spin–orbit coupling", "program": "dft", "known_error": "In our tests HSE06 left no gap in two magnets that are measured to have one of about 1 eV or more."}, "notes": ["The calculation keeps the crystal's symmetry, so it could miss a gap that needs orbitals or charges to order, or atoms to pair."], "caution": "The crystal's structure or ground state is in some doubt; see the notes after the results.", "structure": {"cell": {"a": 22.274, "b": 5.78, "c": 4.322, "beta": 95.74}, "sites": [["Sr", "2a", 0, 0, 0], ["Sr", "2a", 0.1889, 0, 0.2545], ["Sr", "2a", 0.4003, 0, 0.4673], ["Sr", "2a", 0.5945, 0, 0.61], ["Sr", "2a", 0.7873, 0, 0.881], ["C", "2a", 0.0744, 0, 0.5109], ["C", "2a", 0.1145, 0, 0.7404], ["C", "2a", 0.6725, 0, 0.13], ["C", "2a", 0.712, 0, 0.3627], ["S", "2a", 0.4919, 0, 0.0216]], "relaxed_in": "r²SCAN+rVV10", "starting_structure": "a calculated one from the Open Quantum Materials Database"}, "values": {"band_gap_eV": 0.0}, "ground_state": {"method": "r²SCAN+rVV10", "program": "dft", "energy_above_hull_meV_per_atom": 73, "band_gap_eV": 0.0, "magnetic_order": "ferromagnetic", "kind_of_order_is_decided_in_this_method": false}, "notes_on_the_results": {"notes": ["Neither spin has a gap at the Fermi level in HSE06.", "The remaining notes are on the crystal's structure and ground state.", "The magnetic order is undecided, since no order with opposed spins was tried. DFT often gives a metal weak moments that the real one lacks, so this one's may not be real."]}, "run_times": {"this_property": ["HSE06 single point with band energies (10 atoms, 60 k-points, bands at 7 k-points, spin-polarised): 63 s on 16 vCPUs (AMD EPYC)."]}}